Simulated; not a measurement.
{"formula": "Ca5MgZn4", "space_group": "P4/mmm", "property": "electric field gradients and quadrupole couplings", "method": {"name": "r²SCAN", "program": "dft", "known_error": "In our tests on 74 crystals, 83 quadrupole couplings of various elements lay typically 10% from the measured ones, and within 25% four times in five, though small ones can be far off."}, "caution": "Some of these results are doubtful; see the notes after them.", "values": {"sites": null}, "structure": {"cell": {"a": 3.664, "c": 19.147}, "sites": [["Ca", "1a", 0, 0, 0], ["Ca", "2g", 0, 0, 0.191], ["Ca", "2g", 0, 0, 0.38], ["Mg", "1d", 0.5, 0.5, 0.5], ["Zn", "2h", 0.5, 0.5, 0.095], ["Zn", "2h", 0.5, 0.5, 0.2874]], "relaxed_in": "r²SCAN", "starting_structure": "a calculated one from the Alexandria database"}, "ground_state": {"method": "r²SCAN", "program": "dft", "energy_above_hull_meV_per_atom": 21, "magnetic_order": "none"}, "notes_on_the_results": {"notes": ["The gradients are for atoms at rest. Vzz is the tensor's principal value of largest size, in 10²¹ V/m², and η its asymmetry. C_Q is the size of eQVzz/h, for ⁶⁷Zn, which has spin 5/2 and Q = +122 mb (Stone, IAEA, INDC(NDS)-0833, 2021). A site's number counts its element's sites in the structure's order. None is given as a value, since a gradient at Zn didn't settle.", "The gradient at Zn1 didn't settle, since its Vzz of about +0.05 changes by 0.08 on a coarser mesh of k-points.", "At Zn2, Vzz = +0.034 along c and η = 0, so ⁶⁷Zn has C_Q = 0.102 MHz and its highest NQR line at 0.030 MHz.", "Vzz at other sites: Ca1 +0.07, Ca2 under 0.005 in size, Ca3 −0.04, Mg −0.30.", "At another element's site that isn't called unsure, a coarser mesh of k-points may change the gradient by up to a quarter, or by 0.04 × 10²¹ V/m² where it is small."]}, "run_times": {"this_property": ["r²SCAN single point with electric field gradients, 2 runs (10 atoms): 11 s (864 k-points) and 15 s (1,452 k-points) on 16 vCPUs (AMD EPYC)."]}}